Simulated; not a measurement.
{"formula": "HfS2", "space_group": "P-3m1", "property": "point defect", "of": {"defect": "Cr on Hf's site"}, "method": {"name": "DD-RSH-CAM supercell at one k-point, with the atoms relaxed from where r²SCAN+rVV10 left them after a search in PBEsol, and corrected for its size", "program": "VASP 6.6.1, with our DFT code for the band gap and the permittivities, and pydefect 0.10.1 for the correction", "known_error": "Only four levels of V to Ni in semiconductors were checked, which were 0.5 eV from measured ones on average and up to 1.2; those tests had no relaxation in the hybrid. This method failed a later check on 3d metals on a host atom's site, though it would have passed without the cases in Ge. It missed 4 of 13 measured levels, and we allowed at most a fifth. With each missed one put at a band edge, it was off by 27% of the gap on average, and a guess of mid-gap by 28%. That leaves out 32 more, which it hadn't settled or hadn't been run for. Of the 8 in hosts other than Ge it missed 1, and was off by 19%, against that guess's 23%."}, "notes": ["Charges from +2 to −2 were calculated, in a supercell of 54 atoms whose images lie 10.9 Å apart. There, at one mean-value k-point, away from Γ, VASP relaxed 28 defect structures with PBEsol, and then, with r²SCAN+rVV10, the best at each charge that the defect held. A relaxation stops, often at its first step in the second functional, once it is predicted to gain under 4 meV more in the first or 8 meV in the second, and that gain is counted. One that runs out of steps may have up to 50 meV left. The size correction (after Kumagai and Oba) uses a static permittivity of 5 to 36 by axis.", "The remaining notes are on the crystal's structure and ground state.", "The gap in r²SCAN+rVV10 is typically 20 to 30% too narrow, by our tests."], "caution": "Some of these results are doubtful; see the notes after them.", "structure": {"cell": {"a": 3.63, "c": 5.88}, "sites": [["Hf", "1a", 0, 0, 0], ["S", "2d", "1/3", "2/3", 0.2445]], "relaxed_in": "r²SCAN+rVV10", "starting_structure": "a calculated one from the Materials Project"}, "values": {"stable_charges": null, "transition_levels": null}, "ground_state": {"method": "r²SCAN+rVV10", "program": "our DFT code", "energy_above_hull_meV_per_atom": 0, "magnetic_order": "none"}, "notes_on_the_results": {"notes": ["The defect's levels aren't settled, since at a charge of +2 a run didn't finish or didn't settle. The study goes on without counting those runs of the defect, so none of the numbers below is settled.", "VASP then relaxed the perfect cell and six of the defect's structures in DD-RSH-CAM, on the same lattice but without dispersion forces. The perfect cell's atoms moved by up to 0.01 Å, which gained 0.04 eV, and the defect's structures were given the same moves beforehand. The valence-band top is the perfect cell's highest level, moved by r²SCAN's step from its k-point to the true top. The gap of 2.11 eV is DD-RSH-CAM's by our DFT code on r²SCAN's structure, plus the 0.03 eV by which relaxing widened it at the cell's k-point. These values leave out spin–orbit coupling, which hardly changes the ground state's gap. DD-RSH-CAM's share of exact exchange falls from 100% at short range to 13% at long range, which is the inverse of the crystal's electronic permittivity, and is half way between at 0.4 Å. Where a band edge is made of d levels whose shell isn't full, DD-RSH-CAM's gap can be far too wide: by 1 to 3 eV in the monoxides from MnO to NiO (Liu et al., 2020, J. Phys.: Condens. Matter 32, 015502). In our tests it is 0.7 eV too wide in TiO₂, whose shell is empty, and in LiCoO₂, whose cobalt has no moment, it is 6.5 eV where HSE06 gives 4.2.", "Its levels in DD-RSH-CAM aren't settled, since not every run finished soundly.", "Counting from the valence-band top, the study from r²SCAN+rVV10's energies, in HSE06's gap of 1.9 eV, has (0/−1) not settled.", "These further numbers aren't settled. A state at a charge of +2 isn't counted, since some of the charge is in a band. If it is counted, then by DD-RSH-CAM's own states, at +2, 0, −1 and −2, (+2/0) lies 0.05 eV above the valence-band top, and (0/−1) lies 0.21 eV above the valence-band top. The energy of so spread a hole depends on the cell. At its one k-point, the perfect crystal's highest filled level lies 0.20 eV below the valence-band top, and the hole gains up to 0.23 eV by exchange with itself.", "No functional gave this defect settled charges or levels, so there are none to compare.", "The remaining notes are on the crystal's structure and ground state.", "Only estimates put some other structures of this formula higher, so one may still be lower. They rest on stored DFT results in our DFT code's r²SCAN, shifted by a fit to the scale of our DFT code's r²SCAN+rVV10. Only the shift depends on structures that a learned potential relaxed."]}, "run_times": {"this_property": ["Our DFT code, r²SCAN DFPT permittivity and Born charges with their ground state (3 atoms, 288 k-points, further k-points of its own for the field's response): 14 s on 4 vCPUs (AMD EPYC).", "Our DFT code, RPA@r²SCAN dielectric matrix at one q-point with its ground state (3 atoms, 9 k-points, 602 empty bands, 150 eV screening cutoff): 4 s on 4 vCPUs (AMD EPYC).", "Our DFT code, DD-RSH-CAM single point (3 atoms, 288 k-points): 17 s on 16 vCPUs (AMD EPYC).", "Our DFT code, DD-RSH-CAM's screened stand-in single point with band energies (3 atoms, 288 k-points, bands at 5 k-points): 41 s on 16 vCPUs (AMD EPYC).", "Our DFT code, r²SCAN single point, 2 runs (3 atoms): 3 s (196 k-points) and 5 s (700 k-points) on 4 vCPUs (AMD EPYC).", "Our DFT code, r²SCAN single point with band energies, 3 runs (3 atoms): from 4 s (320 k-points, bands at 4 k-points) to 6 s (196 k-points, bands at 119 k-points) on 4 vCPUs (AMD EPYC), summing to 15 s.", "Our DFT code, HSE06 single point with band energies (3 atoms, 288 k-points, bands at 4 k-points): 27 s on 16 vCPUs (AMD EPYC).", "Our DFT code, r²SCAN DFPT Γ-point phonons, permittivity and Born charges with their ground state (3 atoms, 288 k-points, further k-points of its own for the field's response): 22 s on 4 vCPUs (AMD EPYC).", "pydefect, finite-size charge corrections, 29 runs: 2 to 4 s each on 4 vCPUs, summing to 74 s.", "Its runs, timed or not, include those on the perfect crystal, and the semilocal search for the defect's structures."]}}